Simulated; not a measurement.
{"formula": "Na3Li3CoF8", "space_group": "C2/m", "property": "electric field gradients and quadrupole couplings", "method": {"name": "r²SCAN+U (U = 2.3 eV on Co)", "program": "dft", "known_error": "In our tests on 74 crystals, none a known magnet or with a U, 83 quadrupole couplings lay typically 10% from the measured ones, but small ones can be far off, and in four salts with nearly degenerate d orbitals Fe's Mössbauer splittings were mostly 1.6 to 3 times too large."}, "notes": ["The gradients are for atoms at rest. Vzz is the tensor's principal value of largest size. A coupling is the size of eQVzz/h, for the isotope's tabulated quadrupole moment Q (Stone, IAEA, INDC(NDS)-0833, 2021). A site's number counts its element's sites in the structure's order.", "The gradients are those of the magnetic state, whose order, uneven filling of the orbitals or slight distortion can give a site a gradient or an asymmetry that the structure's symmetry forbids. Where it makes a site's atoms differ, the largest is given. An NQR line leaves out the hyperfine field of that order, which would split it.", "The remaining notes are on the crystal's structure and ground state.", "In our tests on five chlorides and bromides, the gap in r²SCAN with a U was up to 1.5 eV too narrow. We have tested no fluoride, whose gap may be several eV too narrow.", "r²SCAN+U can choose the wrong magnetic order, or give one to a crystal that really has none.", "With a U, an order of the d orbitals can distort a crystal far more than it really does."], "caution": "The crystal's structure or ground state is in some doubt; see the notes after the results.", "values": {"sites": {"Na1": {"Vzz_1e21_V_per_m2": -0.94, "asymmetry": 0.47, "Vzz_axis": "at 41° to its shortest bond (to F)", "isotope": "23Na", "quadrupole_coupling_size_MHz": 2.37, "highest_NQR_line_MHz": 1.23}, "Na2": {"Vzz_1e21_V_per_m2": -0.95, "asymmetry": 0.47, "Vzz_axis": "at 44° to its shortest bond (to F)", "isotope": "23Na", "quadrupole_coupling_size_MHz": 2.38, "highest_NQR_line_MHz": 1.23}, "Li1": {"Vzz_1e21_V_per_m2": -0.042, "asymmetry": 0.31, "isotope": "7Li", "quadrupole_coupling_size_MHz": 0.041, "highest_NQR_line_MHz": 0.021}, "Li2": {"Vzz_1e21_V_per_m2": -0.049, "asymmetry": 0.03, "isotope": "7Li", "quadrupole_coupling_size_MHz": 0.048, "highest_NQR_line_MHz": 0.024}, "Co": {"Vzz_1e21_V_per_m2": 10.6, "asymmetry": 0.16, "isotope": "59Co", "quadrupole_coupling_size_MHz": 107, "highest_NQR_line_MHz": 23.0}, "F1": {"Vzz_1e21_V_per_m2": 2.96, "asymmetry": 0.44}, "F2": {"Vzz_1e21_V_per_m2": 0.39, "asymmetry": 0.17}, "F3": {"Vzz_1e21_V_per_m2": 2.95, "asymmetry": 0.11}}}, "structure": {"cell": {"a": 10.413, "b": 6.029, "c": 6.235, "beta": 123.63}, "sites": [["Na", "2a", 0, 0, 0], ["Na", "4e", 0.25, 0.25, 0], ["Li", "2d", 0, 0.5, 0.5], ["Li", "4f", 0.25, 0.25, 0.5], ["Co", "2c", 0, 0, 0.5], ["F", "4i", 0.2334, 0, 0.7141], ["F", "4i", 0.2587, 0, 0.2781], ["F", "8j", 0.0097, 0.2446, 0.2865]], "relaxed_in": "r²SCAN+U (U = 2.3 eV on Co)", "starting_structure": "a calculated one from the Alexandria database"}, "ground_state": {"method": "r²SCAN+U", "program": "dft", "energy_above_hull_meV_per_atom": 50, "magnetic_order": "antiferromagnetic", "kind_of_order_is_decided_in_this_method": false}, "notes_on_the_results": {"notes": ["The remaining notes are on the crystal's structure and ground state.", "The crystal's structure is within 0.1 Å of space group R-3m.", "The crystal's relaxation began in space group R-3m with 15 atoms in the primitive cell, and didn't keep that symmetry.", "The magnetic order is undecided, since the lowest states are too close to rank with confidence.", "The electrons with a U may settle in several states, and this is the lowest that a search found in this cell."]}, "run_times": {"this_property": ["r²SCAN+U single point with electric field gradients (30 atoms, 108 k-points, spin-polarised): 50 s on 16 vCPUs (Intel Xeon)."]}}